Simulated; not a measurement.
{"formula": "LaSeF", "space_group": "P6_3/mmc", "property": "point defect", "of": {"defect": "Cl on Se's site"}, "method": {"name": "HSE06 supercell at one k-point, with the atoms held where r²SCAN left them after a search in PBEsol, and corrected for its size", "program": "VASP 6.6.1, with our DFT code for the band gap and the permittivities, and pydefect 0.10.1 for the correction", "known_error": "Twenty donors' levels were 0.13 eV from measured ones on average, but the eight deeper than 0.1 eV were 0.3 off and the worst 1.2."}, "notes": ["Charges from +1 to −1 were calculated, in a supercell of 48 atoms whose images lie 11.0 Å apart. There, at one mean-value k-point, away from Γ, VASP relaxed nine defect structures with PBEsol, and then, with r²SCAN, the best at each charge that the defect held. A relaxation stops, often at its first step in the second functional, once it is predicted to gain under 4 meV more in the first or 8 meV in the second, and that gain is counted. One that runs out of steps may have up to 50 meV left. The size correction (after Kumagai and Oba) uses a static permittivity of 18 to 21 by axis.", "Only the nearest neighbours are listed, so longer bonds may be left out.", "The remaining notes are on the crystal's structure and ground state.", "The gap in r²SCAN is typically 20 to 30% too narrow, by our tests."], "caution": "Some of these results are doubtful; see the notes after them.", "structure": {"cell": {"a": 4.223, "c": 8.247}, "sites": [["La", "2c", "1/3", "2/3", 0.25], ["Se", "2a", 0, 0, 0], ["F", "2d", "1/3", "2/3", 0.75]], "relaxed_in": "r²SCAN", "starting_structure": "a calculated one from the Materials Project"}, "values": {"host_band_gap_eV": 2.63, "stable_charges": [1, 0], "transition_levels": [{"charges": "+1/0", "above_valence_band_eV": 2.61, "below_conduction_band_eV": 0.02, "kind": "shallow donor"}]}, "ground_state": {"method": "r²SCAN", "program": "our DFT code", "energy_above_hull_meV_per_atom": 0, "magnetic_order": "none"}, "notes_on_the_results": {"notes": ["VASP then ran HSE06 on two of the defect's structures and on the perfect cell, with the atoms held. Those are the states that were stable in r²SCAN or might become so, and the hybrid hasn't tested any other charge. The valence-band top is the perfect cell's highest level, moved by r²SCAN's step from its k-point to the true top, and the gap of 2.6 eV is HSE06's by our DFT code.", "As the Fermi level rises through the gap, the defect's charge goes from +1 to 0. (+1/0) is shallow: no deeper state of its electron was found, and a hydrogen-like model with a calculated band mass of 0.45 free-electron masses binds it by roughly 0.018 eV. No negative state was found to be stable in the gap.", "Counting from the valence-band top, the study from r²SCAN's energies, in the same gap, has (+1/0) shallow, about 0.018 eV from the conduction-band bottom by a hydrogen-like model.", "At a charge of +1, it has 6 F at 3.10 Å, 6 La at 3.27 Å and 8 Se at 4.13 to 4.22 Å, where Se had 6 La at 3.19 Å, 6 F at 3.19 Å and 8 Se at 4.12 to 4.22 Å.", "In HSE06 some of the charge is in a band at a charge of 0, so that state is left out.", "Much of the conduction-band bottom lies on La, whose 4f levels r²SCAN misplaces, so the defect's levels are less sure than usual. At a charge of −1 the extra electrons spread widely from each of the search's usual starting structures that settled in PBEsol, whose conduction band lies too low. So three distorted starting structures were relaxed again at a k-point where that band lies 0.34 eV higher. None gave a settled structure with those electrons localised in the gap. A DX centre isn't ruled out.", "These further numbers aren't settled. A state at a charge of 0 isn't counted, since some of the charge is in a band. If it is counted, then by HSE06's own states, at +1 and 0, (+1/0) lies 0.41 eV inside the conduction band. The energy of so spread an electron depends on the cell. At its one k-point, the perfect crystal's lowest empty level lies 0.67 eV above the conduction-band bottom, and the electron gains up to 0.13 eV by exchange with itself.", "A shallow level's depth isn't the hybrid's own, since the model takes its mass and permittivity from the study in r²SCAN. HSE06 often makes so wide a gap too narrow, by a few tenths of an eV or, in the widest, by over 2 eV, so levels may lie further from one edge or both than is given, and one just inside the true gap may be missed.", "The remaining notes are on the crystal's structure and ground state.", "Only estimates put some other structures of this formula higher, so one may still be lower. They rest partly on a stored DFT result in our DFT code's r²SCAN+D4, shifted by a fit to the scale of our DFT code's r²SCAN, and partly on structures that a learned potential relaxed, and DFT didn't."]}, "run_times": {"this_property": ["Our DFT code, r²SCAN single point (6 atoms, 108 k-points): 6 s on 4 vCPUs (AMD EPYC).", "Our DFT code, HSE06 single point (6 atoms, 108 k-points): 20 s on 16 vCPUs (AMD EPYC).", "Our DFT code, r²SCAN single point with band energies (6 atoms, 196 k-points, bands at 4 k-points): 6 s on 4 vCPUs (AMD EPYC).", "Our DFT code, r²SCAN DFPT Γ-point phonons, permittivity and Born charges with their ground state (6 atoms, 196 k-points, further k-points of its own for the field's response): 24 s on 16 vCPUs (AMD EPYC).", "pydefect, finite-size charge corrections, 10 runs: 2 to 3 s each on 4 vCPUs, summing to 24 s.", "Its runs, timed or not, include those on the perfect crystal, and the semilocal search for the defect's structures."]}}